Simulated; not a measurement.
{"formula": "LiSrPu2N4", "space_group": "Cmcm", "property": "plasma frequency and Fermi velocity", "method": {"name": "r²SCAN", "program": "The DFT code and BoltzTraP2 26.3.1", "known_error": "In our tests on 28 metals, its plasma frequencies missed the measured ones by 13% in the median and were mostly too high, most of all in the magnets Fe and FeSn, at 1.7 and 2.6 times the measured."}, "notes": ["BoltzTraP2 interpolated the bands from 558 irreducible k-points. The sums over the Fermi surface are at 300 K, without spin–orbit coupling. The plasma frequency is Drude's, unscreened. All electrons are taken to have one mean free path λ, which isn't calculated. Correlations that make electrons heavier are left out.", "In reality an actinide's 5f bands are much changed by spin–orbit coupling and by correlation, which are left out, so these figures are only a rough guide wherever those bands reach the Fermi level.", "These are the figures of the magnetic order that is given, and can change much with that order.", "The remaining notes are on the crystal's structure and ground state.", "A partly filled 5f shell has several states in r²SCAN, and a calculation can end in one that is up to 0.1 eV per atom above the lowest, with another gap and another ranking of the magnetic orders. In our tests, r²SCAN's volumes for metals with moments on plutonium ran from 6% too small to 10% too large.", "The ground state's moments on plutonium are the spins alone, without the orbital moments that spin–orbit coupling brings. The real moments on plutonium, and their order, may be quite different, and in many such metals they vanish.", "DFT can miss strong correlation in the 5f bands of plutonium, so the real states at the Fermi level may be quite different.", "r²SCAN can give a metal moments that are too large, or that the real one lacks, and can choose the wrong order."], "caution": "Some of these results are doubtful; see the notes after them.", "values": {"plasma_frequency_eV": 0.94, "rms_fermi_velocity_1e5_m_per_s": 1.58, "resistivity_times_mean_free_path_1e-16_ohm_m2": 96.0, "lowest_plasma_frequency_eV": 0.13, "highest_plasma_frequency_eV": 1.2, "resistivity_times_mean_free_path_along_best_axis_1e-16_ohm_m2": 59.4, "resistivity_times_mean_free_path_along_worst_axis_1e-16_ohm_m2": null}, "structure": {"cell": {"a": 3.543, "b": 11.473, "c": 11.262}, "sites": [["Li", "4c", 0, 0.1714, 0.25], ["Sr", "4c", 0, 0.9014, 0.25], ["Pu", "8f", 0, 0.3673, 0.5582], ["N", "4a", 0, 0, 0], ["N", "4c", 0, 0.5771, 0.25], ["N", "8f", 0, 0.2571, 0.1016]], "relaxed_in": "r²SCAN", "starting_structure": "a calculated one from the Alexandria database"}, "ground_state": {"method": "r²SCAN", "program": "dft", "energy_above_hull_meV_per_atom": 0, "magnetic_order": "antiferromagnetic", "kind_of_order_is_decided_in_this_method": false}, "notes_on_the_results": {"notes": ["The plasma frequency is 1.20 eV along a, 1.10 along c and 0.13 along b, with a root mean square of 0.94. On their own k-mesh, these sums have 0.19 states per eV and atom at the Fermi level.", "The resistivity times λ is 59.4 × 10⁻¹⁶ Ω m² along c, 70.8 along a and 3300 along b, with a harmonic mean of 96.0. A product of over 999 isn't given as a value, since it is only rough, and the k-mesh's noise can make it far too low.", "A plasma frequency under 0.2 eV may be mostly the k-mesh's noise.", "In this method it has few carriers, whose number rests on a slight overlap of the bands, so these figures are only rough.", "The remaining notes are on the crystal's structure and ground state.", "The magnetic order is undecided, since the lowest states are too close to rank with confidence.", "Spin–orbit coupling takes the ground state's density of states at the Fermi level from 0.20 to 0.34 per eV per atom."]}, "run_times": {"this_property": ["r²SCAN single point with band energies, 11 runs (32 atoms, 240 k-points, spin-polarised): from 4.7 min (bands at 40 k-points) to 12 min (bands at 160 k-points) on 32 vCPUs, summing to 71 min.", "BoltzTraP2, band interpolation and Boltzmann transport, 4 runs (32 atoms, 24 bands): from 5 s (40 irreducible k-points) to 8 s (558 irreducible k-points) on 4 vCPUs (Intel Xeon), summing to 23 s.", "Together these used 38 vCPU-hours."]}}